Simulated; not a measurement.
{"formula": "CaYAgSe3", "space_group": "C2/m", "property": "band gap", "method": {"name": "HSE06, without phonons or spin–orbit coupling, but for the values that name the coupling", "program": "dft", "known_error": "In our tests on 80 compounds of Cu or Ag, HSE06 missed the measured gap by 0.35 eV on average, and was usually too narrow."}, "notes": ["Coordinates of k are in the reciprocal axes of the conventional cell."], "values": {"band_gap_eV": 1.4, "gap_type": "indirect", "valence_top_at": "Γ", "conduction_bottom_at": "zone-boundary point k = (1, 0, 0)", "least_direct_gap_eV": 1.46, "least_direct_gap_at": "zone-boundary point k = (1, 0, 0)", "band_gap_with_spin_orbit_eV": 1.39}, "structure": {"cell": {"a": 18.019, "b": 4.034, "c": 8.464, "beta": 103.4}, "sites": [["Ag", "4i", 0.0316, 0, 0.7147], ["Ca", "4i", 0.3712, 0, 0.9288], ["Y", "4i", 0.3349, 0, 0.4094], ["Se", "2a", 0, 0, 0], ["Se", "2d", 0, 0.5, 0.5], ["Se", "4i", 0.1712, 0, 0.3519], ["Se", "4i", 0.1839, 0, 0.8377]], "relaxed_in": "r²SCAN", "starting_structure": "a calculated one from the Open Quantum Materials Database"}, "ground_state": {"method": "r²SCAN", "program": "dft", "energy_above_hull_meV_per_atom": 46, "band_gap_eV": 0.92, "magnetic_order": "none"}, "notes_on_the_results": {"notes": ["The gap with spin–orbit coupling is HSE06's, less the 0.01 eV that the coupling takes from the gap in r²SCAN on this structure."]}, "run_times": {"this_property": ["HSE06 single point with band energies (12 atoms, 64 k-points, bands at 3 k-points): 31 s on 16 vCPUs (AMD EPYC).", "HSE06 single point (12 atoms, 64 k-points): 29 s on 16 vCPUs (AMD EPYC).", "r²SCAN+SOC single point with band energies (12 atoms, 60 k-points, with a search for the band edges over many further k-points): 20 s on 16 vCPUs (AMD EPYC).", "Together these used 21 vCPU-minutes.", "Of these, the runs added for a study of the band edges with spin–orbit coupling (methods run: r²SCAN+SOC) used 5.3 vCPU-minutes.", "A calculation may also rest on runs that weren't added for it."]}}